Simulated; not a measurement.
{"formula": "TiGe2", "space_group": "Fddd", "property": "vacancy", "of": {"defect": "Ge vacancy", "charge": 0}, "method": {"name": "r²SCAN supercell, relaxed in a fixed cell", "program": "dft", "known_error": "In 25 pure metals the vacancy's energy was 0.3 eV from the measured one on average and up to 1.1 eV off; no alloy or metallic compound was checked, and of magnetic compounds only two oxides, whose O vacancies were 0.3 and 0.9 eV too high."}, "notes": ["It is in a supercell of 48 atoms that repeats every 10.0 Å.", "The remaining notes are on the crystal's structure and ground state.", "A real form can lie above another if it is made at high pressure or temperature. DFT can also misrank two forms, as r²SCAN puts rutile above anatase, and hcp Co above bcc."], "caution": "Some of these results are doubtful; see the notes after them.", "values": {"formation_energy_with_its_atom_put_in_its_element_eV": 1.47, "the_same_with_no_atom_moved_eV": 1.84, "element_as": "Ge (space group Fd-3m)", "change_of_net_moment_muB": 0.0}, "structure": {"origin_choice": 2, "cell": {"a": 5.031, "b": 8.618, "c": 8.755}, "sites": [["Ti", "8a", 0.125, 0.125, 0.125], ["Ge", "16f", 0.125, 0.4572, 0.125]], "relaxed_in": "r²SCAN", "starting_structure": "a calculated one from the Materials Project"}, "ground_state": {"method": "r²SCAN", "program": "dft", "energy_above_hull_meV_per_atom": 48, "magnetic_order": "none"}, "notes_on_the_results": {"notes": ["Relaxing moves the nearest atoms: 5 Ti by 0.05 Å outwards on average; 5 Ge by 0.08 to 0.26 Å inwards.", "The final run's finer k-points lowered the vacancy's energy by 0.15 eV, which is included. A learned potential (PET-OMat) gave DFT its first guess, and found no other low minimum by pushing the atoms around this vacancy.", "The crystal lies above a mixture that has elemental Ge, so Ge's chemical potential in it may be above the element's, which would raise the energy by as much.", "The remaining notes are on the crystal's structure and ground state.", "Another structure of this formula, one built by analogy with a form of HfGe₂, in space group Cmcm, lies 10 meV per atom below the crystal."]}, "run_times": {"this_property": ["The learned potential PET-OMat, relaxations of a supercell with a vacancy (47 atoms, 1 defect position): 28 s on 16 vCPUs (AMD EPYC).", "r²SCAN relaxation in a fixed cell, 2 runs (3×3×3 k-mesh, 4 steps): 37 s (47 atoms) and 50 s (48 atoms) on 16 vCPUs (AMD EPYC).", "r²SCAN single point, 4 runs (47 atoms): from 28 s (3×3×3 k-mesh) to 2.7 min (6×6×6 k-mesh) on 16 vCPUs (AMD EPYC), summing to 5.3 min.", "r²SCAN single point, 2 runs (6 atoms): 8 s (6×6×6 k-mesh) and 22 s (12×12×12 k-mesh) on 4 vCPUs (AMD EPYC).", "Together these used 2.0 vCPU-hours.", "Its runs, timed or not, include those on the perfect crystal, but not any shared ones behind its element's energy."]}}